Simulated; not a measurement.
{"formula": "Se", "space_group": "P3_121", "property": "piezoelectric response", "method": {"name": "r²SCAN+rVV10, from the Berry phases and stresses of strained cells, the Born charges and the vibrations at Γ, at 0 K, with the response to a field in r²SCAN", "program": "dft", "known_error": "In our tests of r²SCAN on three crystals like wurtzite, d₃₃ was 2 to 20% from the measured one, and a soft crystal's coefficients, or those whose electrons' and atoms' parts largely cancel, can be much further off."}, "notes": ["The coefficients are the independent ones of one domain, in Voigt's notation, with x along a and y in the plane of a and b. e is for a held strain, and d for a free crystal."], "caution": "The crystal's structure or ground state is in some doubt; see the notes after the results.", "values": {"largest_longitudinal_e_C_per_m2": 0.51, "largest_longitudinal_d_pC_per_N": 63.6, "largest_shear_d_pC_per_N": 131, "size_of_hydrostatic_d_pC_per_N": 0.0, "largest_longitudinal_g_mV_m_per_N": 423, "largest_thickness_coupling_k2_percent": 11.7, "largest_shear_thickness_coupling_k2_percent": 38.0, "largest_clamped_film_e31f_C_per_m2": 0.77, "largest_harvesting_figure_GPa": 5.9, "e_C_per_m2": {"e11": -0.51, "e14": -0.06}, "d_pC_per_N": {"d11": -63.6, "d14": 45.4}, "elastic_constants_GPa": {"C11": 22.7, "C12": 8.5, "C13": 21.4, "C33": 90.1, "C44": 22.7, "C14": 8.6}}, "measured": ["Measured: C11 18.7 GPa (hexagonal, single crystal, 300 K).", "Measured: C11 18.6 GPa (trigonal, single crystal, 298 K).", "Measured: C12 7.3 GPa (trigonal, single crystal, 298 K).", "Measured: C13 26.2 GPa (hexagonal, single crystal, 300 K).", "Measured: C13 25.2 GPa (trigonal, single crystal, 298 K).", "Measured: C33 74.1 GPa (hexagonal, single crystal, 300 K).", "Measured: C33 83.6 GPa (at room temperature, on a single crystal).", "Measured: C44 18.3 GPa (at room temperature, on a single crystal).", "Measured: C44 14.9 GPa (hexagonal, single crystal, 300 K).", "Measured: piezoelectric coefficient d14 25 pC/N (trigonal, single crystal, resonance and wave methods)."], "structure": {"cell": {"a": 4.299, "c": 5.036}, "sites": [["Se", "3a", 0.2282, 0, "1/3"]], "relaxed_in": "r²SCAN+rVV10", "starting_structure": "a measured one from the Crystallography Open Database"}, "ground_state": {"method": "r²SCAN+rVV10", "program": "dft", "energy_above_hull_meV_per_atom": 0, "magnetic_order": "none"}, "notes_on_the_results": {"notes": ["The longitudinal e is largest in size along a, at −0.51 C/m². Of that, −0.34 comes from the electrons with the atoms held, and −0.17 from the atoms' shifts, to which the vibration at 144 cm⁻¹ gives −0.17.", "A plate's most nearly longitudinal thickness vibration has a coupling k² of up to 11.7%, with the plate's normal along a. Along it, the static permittivity with the cell held is 9.9, and the stiffness against stretching is 23 GPa. A shear thickness vibration's k² is up to 38.0%, with the normal along (x, y, z) = (0.00, −0.96, 0.28).", "In a film that its substrate holds in the plane, the transverse coefficient e₃₁,f, which is the charge on its faces for a stretch in the plane, is up to 0.77 C/m² in size, with the film's normal along a. The harvesting figure e₃₁,f²/ε is up to 5.9 GPa, with the normal along a, where the film's relative permittivity is 11.2.", "In size, the largest longitudinal d is 63.6 pC/N, along a. The largest voltage coefficient g of a plate with electrodes on its faces, which is d over the free crystal's permittivity, both along its normal, is 423 mV m/N, along a. The largest shear coefficient of any cut is 131 pC/N in size, with the field along (x, y, z) = (0.00, −0.99, 0.17), and the shear in a plane that contains the field. The crystal isn't polar, so an equal pressure on all sides gives no polarisation.", "The remaining notes are on the crystal's structure and ground state.", "At its size, the gap in r²SCAN+rVV10 is typically 20 to 40% too narrow, by our tests, and can be under half the real one."]}, "run_times": {"this_property": ["r²SCAN+rVV10 finite-difference Γ-point phonons with their ground state (3 atoms, 288 k-points): 37 s on 16 vCPUs (Intel Xeon).", "r²SCAN DFPT permittivity and Born charges with their ground state (3 atoms, 288 k-points, 1,120-point k-mesh for the field's response in a reduced basis): 3.6 min on 4 vCPUs (Intel Xeon).", "r²SCAN+rVV10 single point with Berry-phase polarisation, 5 runs (3 atoms, 448 k-points): 12 to 21 s each on 4 vCPUs (Intel Xeon), summing to 92 s.", "Together these used 30 vCPU-minutes."]}}